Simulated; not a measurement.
{"formula": "KPbNpCl6", "space_group": "P-31c", "property": "magnetic ground state among collinear orders", "method": {"name": "r²SCAN+rVV10", "program": "dft", "known_error": "On compounds of Ce, Yb and the actinides in our tests, it told rightly whether a magnet has a net moment or is an antiferromagnet in 29 of 41, and gave moments to 30 of 43 that have no magnetic order."}, "notes": ["The moments are spins alone, and a site's is that within a sphere whose radius is about 0.4 of its atom's shortest bond.", "The values with spin–orbit coupling rest on a further run, with no atom moved and the spins started along c. All the others leave it out. A small change in an actinide's spin doesn't show that the coupling matters little.", "A partly filled 5f shell has several states in r²SCAN, and a calculation can end in one that is up to 0.1 eV per atom above the lowest, with another gap and another ranking of the magnetic orders.", "The moments on neptunium are the spins alone, without the orbital moment, which opposes the spin and is usually as large or larger. The real moments on neptunium, and their order, may be quite different, or they may vanish.", "The fillings of the 5f orbitals in these states weren't compared, so some of the difference between them may not be a coupling of the spins.", "r²SCAN puts the filled 5f levels of neptunium too high and the empty ones too low, so the real gap may be much wider than r²SCAN's, as it was by 1.5 to 2 eV in our tests of three dioxides.", "With spin–orbit coupling a gap in r²SCAN+rVV10 is usually too narrow, so it needn't be nearer the real one than the gap without."], "caution": "Some of these results are doubtful; see the notes after them.", "values": {"magnetic_order": "antiferromagnetic", "kind_of_order_is_decided_in_this_method": true, "net_moment_μB_per_formula_unit": 0.0, "site_moments_μB": {"Np": [3.69, -3.69]}, "with_spin_orbit": {"sizes_of_spin_moments_μB": {"Np": 3.56}}, "without_it_on_the_same_k_points": {"sizes_of_spin_moments_μB": {"Np": 3.69}}, "list_of_orders": [{"order": "the ground state's order (spins opposed in 2/3 of the Np–Np pairs at 7.34 Å and 2/3 at 7.63 Å)", "energy_meV_per_magnetic_atom": -84}, {"order": "spins opposed in 2/3 of the Np–Np pairs at 7.34 Å and 1/3 at 7.63 Å", "energy_meV_per_magnetic_atom": -84}, {"order": "spins opposed in 2/3 of the Np–Np pairs at 7.34 Å and half at 7.63 Å", "energy_meV_per_magnetic_atom": -23}, {"order": "spins opposed in none of the Np–Np pairs at 7.34 Å and all at 7.63 Å", "energy_meV_per_magnetic_atom": 0.0}, {"order": "parallel spins", "energy_meV_per_magnetic_atom": 0}]}, "structure": {"cell": {"a": 7.392, "c": 12.47}, "sites": [["K", "2b", 0, 0, 0], ["Pb", "2c", "1/3", "2/3", 0.25], ["Np", "2d", "2/3", "1/3", 0.25], ["Cl", "12i", 0.0142, 0.3669, 0.6281]], "relaxed_in": "r²SCAN+rVV10", "starting_structure": "a calculated one from the Alexandria database"}, "ground_state": {"method": "r²SCAN+rVV10", "program": "dft", "energy_above_hull_meV_per_atom": 83}, "notes_on_the_results": {"notes": ["By their coarse meshes of k-points, the list's energies can be several meV off.", "Spins are opposed in 2/3 of the Np–Np pairs at 7.39 Å and in 2/3 at 7.56 Å. The spins form alternating (110) layers, 3.7 Å apart. With its spins parallel, the net moment is 4.00 μB per formula unit, which counts the spin outside the spheres too.", "This is the lowest state found from six collinear starts. The list's distances and energies, per Np, are from rougher runs with fewer k-points, on the structure relaxed from parallel spins. With the two compared states relaxed and with the full k-points, this state lies 35 meV per Np below parallel spins. The list leaves out further states, from +63 up.", "In its magnetic order, a distortion strains the crystal by up to 0.8% and shifts atoms by up to 0.03 Å, which is averaged out in the structure that is given.", "The ground state's band edges weren't searched for again with spin–orbit coupling, so its gap with that may be too wide."]}}